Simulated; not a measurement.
{"title": "Diffusion of Ag through TiC, by C vacancies", "series": ["Ag in conducting carbides, on a non-metal's site", "Guests in TiC, on the C site"], "method": "Plane-wave PAW DFT in our DFT code, in a neutral periodic cell of the ideal crystal, of fixed size, at 0 K, with no zero-point energy or spin–orbit coupling. The learned potential PET-OMat-S 1.0 proposed starting structures, and gives none of the values. r²SCAN relaxed them with quicker settings: a 2×2×2 k-mesh, a smearing of 0.2 eV, coarser grids, larger cores for a host's late metals, and plane waves that fade out around 390 eV. r²SCAN's energies are single points at those structures, on a 6×6×6 mesh (interpolated from a coarser one) with that cutoff at 450 eV and a search for lower electronic and magnetic states, and are extrapolated from a smearing of 0.1 eV to none. PBEsol, RPBE and optB86b-vdW gave single points on the coarse mesh, with spin only where r²SCAN has moments and with those structures stretched to each one's own lattice, and take r²SCAN's correction for the mesh. HSE06 did likewise at r²SCAN's lattice, for r²SCAN's lowest form and highest saddle alone, though a hybrid on so coarse a mesh is unreliable in a conductor.", "search": "The potential found 9 forms and tried 70 paths between them. r²SCAN then made 8 relaxations, screened the saddles that could matter by single points, and made 2 climbing-image elastic bands, from bent starts. No saddle's vibrations were calculated. The search allows one vacancy, within 5.6 Å of the guest, and at most one host atom on a wrong site, so it leaves out clusters of vacancies. This is diffusion through the perfect lattice, while in a real film grain boundaries are often much faster.", "definitions": "The migration barrier is the highest saddle of the lowest path found on which the guest can travel without end, over the defect's lowest form. The pair has to travel as a whole, so the vacancy must also get round the guest, or leave it and come back. A binding energy is positive where the two attract. The activation energies are the highest saddle over the lone guest on its site, with and without the cost of making the vacancy, and hold at low temperature while few guests are paired. But where a vacancy costs less than the binding energy, most guests on these sites are paired in equilibrium, so the one with equilibrium vacancies counts from the pair, and equals the migration barrier. Clusters aren't allowed for. A guest that prefers another sort of site has to pay that difference too. A removed host atom goes to a reservoir at either of two limits. Each is where the host meets that pure element (hexagonal close-packed Ti; diamond) or, if that comes first, where the other element's vacancies cost nothing. Each method has its own limits, which are named as in r²SCAN. These are outer bounds, which ignore antisites, the host's other compounds and any that the guest would form. A relaxation volume is by how much the defect would swell a free crystal, and directions are on the conventional cell's three axes.", "known_errors": "Against measurements, the main method's activation energies with equilibrium vacancies, taken at a pure element's chemical potential or midway between the two and not at these records' narrower limits, were 51% off on average (2.25 eV, and at worst 101% too high, for Mo in MoSi₂) for 10 cases in TiC, ZrC, NbC, NiAl, MoSi₂, TiSi₂, CoSi₂ and TiN, and 9 were too high. That misses our mark for the values. The other functionals erred alike. The cell's size and the search's limits explain a part. The rest, which wasn't tested, is probably that real samples are off stoichiometry, and diffuse by clusters of defects or along boundaries. So diffusion in a real film may be many decades faster. The barrier wasn't checked apart from the other terms. In tests, a final mesh 1.6 times as dense moved 9 barriers by 0.01 eV on average (0.4% of their size, and 0.03 eV at most), and 21 vacancies' formation energies by 0.03 eV on average (1.4% of their size, and 0.13 eV at most). Cells of twice the size moved 14 barriers by 0.09 eV on average (3.0% of their size, and 0.39 eV at most), and 12 vacancies' formation energies by 0.07 eV on average (2.3% of their size, and 0.29 eV at most). VASP in our DFT code's place moved 7 barriers by 0.01 eV on average (0.3% of their size, and 0.02 eV at most), and 4 vacancies' formation energies by 0.01 eV on average (0.3% of their size, and 0.02 eV at most). The search can miss a lower path or form. Of 53 routes that a test searched again, twice as hard and with other potentials, 4 ended with a saddle or a resting form over 0.1 eV lower, and 2 with one that much higher, by up to 23% of the barrier. Binding energies are less sure in proportion. The denser mesh moved 7 of them by 0.03 eV on average (9% of their size, and 0.06 eV at most), and the larger cells moved 10 by 0.04 eV (10%, and 0.14 eV at most).", "host": {"name": "TiC", "structure": "rock salt", "space_group": "Fm-3m (225)", "r²SCAN lattice constants, Å": [4.328, 4.328, 4.328], "r²SCAN bulk modulus, GPa": 263, "supercell": "128 sites, at least 12.24 Å from their images", "formation energy, eV per atom": {"r²SCAN": -1.04, "PBEsol": -0.93, "RPBE": -0.88, "optB86b-vdW": -0.97}, "r²SCAN mean Bader charges, e": {"Ti": 1.79, "C": -1.79}, "r²SCAN chemical potentials, in eV from the pure elements'": {"Ti-rich (where C vacancies cost nothing)": {"Ti": -1.29, "C": -0.8}, "C-rich": {"Ti": -2.09, "C": 0.0}}}, "values": {"migration barrier, eV": {"r²SCAN": 3.12, "PBEsol": 2.98, "RPBE": 2.81, "optB86b-vdW": 3.04, "HSE06": 3.16}, "vacancy's formation energy, eV": {"against pure C": {"r²SCAN": 0.8, "PBEsol": 0.67, "RPBE": 0.5, "optB86b-vdW": 0.86}, "Ti-rich (where C vacancies cost nothing)": {"r²SCAN": 0.0, "PBEsol": 0.0, "RPBE": 0.0, "optB86b-vdW": 0.0}, "C-rich": {"r²SCAN": 0.8, "PBEsol": 0.67, "RPBE": 0.5, "optB86b-vdW": 0.86}}, "activation energy with equilibrium vacancies, eV": {"Ti-rich (where C vacancies cost nothing)": {"r²SCAN": 3.12, "PBEsol": 2.98, "RPBE": 2.81, "optB86b-vdW": 3.04}, "C-rich": {"r²SCAN": 3.8, "PBEsol": 3.53, "RPBE": 3.19, "optB86b-vdW": 3.79}}, "binding energy of the lowest pair, eV": {"r²SCAN": 0.12, "PBEsol": 0.12, "RPBE": 0.12, "optB86b-vdW": 0.12}, "activation energy at a fixed concentration of vacancies, eV": {"r²SCAN": 3.0, "PBEsol": 2.86, "RPBE": 2.69, "optB86b-vdW": 2.93}, "r²SCAN binding energy of a pair 5.3 Å apart, eV": 0.12, "the path's highest hop that moves the guest": {"in which": "the guest moves 2.82 Å", "its top over the lowest pair, eV": {"r²SCAN": 1.72, "PBEsol": 1.66, "RPBE": 1.6, "optB86b-vdW": 1.74}}, "directions": "That barrier is for travel in all three dimensions.", "agreement": "r²SCAN, PBEsol, RPBE and optB86b-vdW put the migration barrier from 2.81 to 3.12 eV, a spread of 10% of r²SCAN's value."}, "rates": {"about": "Each is log₁₀ of a rate in s⁻¹, as ν exp(−E/kT) with that functional's energy. ν is 19 THz, the frequency in a sine-shaped well of the limiting hop's r²SCAN height, length and mass. That leaves out the entropy and the number of equivalent hops, which can add two or more decades, and an error of 0.1 eV is 0.75 decades at 400 °C.", "one pair's passages over the highest saddle": {"100 °C": {"r²SCAN": -28.8, "PBEsol": -27.0, "RPBE": -24.7, "optB86b-vdW": -27.8}, "400 °C": {"r²SCAN": -10.1, "PBEsol": -9.0, "RPBE": -7.8, "optB86b-vdW": -9.5}, "800 °C": {"r²SCAN": -1.4, "PBEsol": -0.7, "RPBE": 0.1, "optB86b-vdW": -1.0}}}, "the lowest form, in r²SCAN": {"form": "The guest is on a site of C, 0.03 Å from its centre. Empty site: C (5.3 Å from the guest).", "guest's nearest atoms' distances, Å": {"Ti": [2.42, 2.43, 2.43, 2.44, 2.44, 2.45], "C": [3.04, 3.04, 3.05, 3.05, 3.05, 3.06, 3.06, 3.07, 3.08, 3.08, 3.08, 3.08]}, "guest's moment, μB": 0.0, "relaxation volume, Å³": 16.4, "atoms around the guest (x y z from it, Å)": "Ti 0.01 0.01 2.42; Ti -0.02 2.43 -0.05; Ti 2.43 -0.02 -0.05; Ti -2.44 -0.01 -0.04; Ti -0.01 -2.44 -0.04; Ti -0.01 -0.01 -2.45; C -2.17 0.00 2.13; C 0.00 -2.17 2.13; C 0.01 2.16 2.15; C 2.16 0.01 2.15; C 2.16 2.16 -0.01; C -2.17 2.16 -0.03; C 2.16 -2.17 -0.03; C -2.17 -2.17 -0.03; C -0.01 2.16 -2.19; C 2.16 -0.01 -2.19; C -2.17 0.00 -2.19; C 0.00 -2.17 -2.19"}, "the highest saddle, in r²SCAN": {"on a hop in which": "an atom of C moves 1.8 Å", "that atom's nearest atoms' distances, Å": {"C": [1.93], "Ti": [1.98, 2.02, 2.13], "Ag": [2.27]}, "guest's nearest atoms' distances, Å": {"C": [2.27, 2.85], "Ti": [2.41, 2.41, 2.44, 2.45, 2.45, 2.45]}, "guest's Bader charge, e": -0.49, "guest's Bader volume, Å³": 15.9, "guest's moment, μB": 0.0, "relaxation volume, Å³": 20.7, "atoms around the guest (x y z from it, Å)": "C -1.63 0.62 1.46; Ti 0.14 -0.07 2.41; Ti 0.07 2.41 -0.10; Ti 0.06 -2.44 -0.05; Ti -2.43 -0.13 -0.24; Ti 2.45 -0.01 -0.04; Ti 0.06 -0.02 -2.45; C -2.04 1.98 0.14; C 0.04 -2.14 2.13; C -2.11 -2.19 -0.04; C 2.20 0.01 2.13; C 0.05 2.16 -2.17; C 2.20 2.15 -0.02; C -2.12 -0.03 -2.26; C 0.06 -2.19 -2.21; C 2.22 -2.18 -0.04; C 2.23 -0.01 -2.21"}, "path": {"about": "Energies here are r²SCAN's with the quicker settings, over form A, which is the lowest with the final ones. These hops can be repeated without end, and each round advances the guest by 1.53 Å along [1 1 0] on average.", "forms": {"A": {"energy, eV": 0.0, "form": "The guest is on a site of C, 0.03 Å from its centre. Empty site: C (5.3 Å from the guest)."}, "B": {"energy, eV": 0.24, "form": "The guest is on a site of C, 0.12 Å from its centre. Empty site: C (2.9 Å from the guest)."}, "C": {"energy, eV": 2.61, "form": "The guest is on a site of C, 0.11 Å from its centre. Empty or shared sites: C (3.1 Å from the guest), C (3.2 Å from the guest). An atom of C (2.1 Å from the guest) lies off the sites, 1.47 Å from an atom of C."}}, "hops": [{"from": "B", "to": "C", "in which": "an atom of C moves 1.8 Å", "top, eV": 3.16}, {"from": "C", "to": "B", "in which": "an atom of C moves 1.8 Å", "top, eV": 3.16}, {"from": "B", "to": "B", "in which": "the guest moves 2.82 Å", "top, eV": 1.73}]}, "run_times": ["r²SCAN relaxation of the perfect supercell, in our DFT code (128 atoms): 61 s on 16 vCPUs (AMD EPYC).", "r²SCAN single points at the full cutoff, on the fine mesh with a search for lower electronic states, and on the coarse mesh, in our DFT code, 6 runs (127 to 128 atoms): 269 to 515 s each on 32 vCPUs (AMD EPYC).", "single points in PBEsol, RPBE, optB86b-vdW, in our DFT code, 4 runs (127 to 128 atoms): 93 to 843 s each on 8 vCPUs (AMD EPYC, Intel Xeon).", "relaxations of a reference crystal or molecule in each functional, in our DFT code, 8 runs (1 to 8 atoms): 5 to 16 s each on 8 vCPUs (AMD EPYC, Intel Xeon).", "a search for forms and paths with the learned potential PET-OMat-S 1.0, which only proposes structures (127 atoms): 1,164 s on 8 vCPUs (AMD EPYC).", "a stretch of the search for the lowest path, which is many r²SCAN relaxations and elastic bands, in our DFT code (127 atoms): 1,121 s on 16 vCPUs (AMD EPYC).", "single points in HSE06, in our DFT code (127 atoms): 37 s on one H200.", "a search for single sites' forms with the learned potential PET-OMat-S 1.0, which only proposes structures, 2 runs (127 to 128 atoms): 99 to 354 s each on 4 vCPUs (AMD EPYC).", "r²SCAN relaxations of one site, in our DFT code, 2 runs (127 to 128 atoms): 51 to 61 s each on 8 vCPUs (AMD EPYC, Intel Xeon)."]}